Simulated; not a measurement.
{"formula": "BaSiS3", "space_group": "C2/c", "property": "spin–orbit splittings at the band edges", "method": {"name": "r²SCAN with spin–orbit coupling", "program": "dft", "known_error": "In our tests on 11 semiconductors with no atom heavier than tellurium, r²SCAN's split-off energies were typically 5% under the measured ones (in Carrier and Wei, arXiv:cond-mat/0403409), while its gaps are usually too narrow, and its spin splittings have had only one test against measurement (Sakano et al., arXiv:1205.3005)."}, "notes": ["The bands, and so the gap, were made self-consistent with spin–orbit coupling, with no atom moved.", "The crystal has an inversion, which with time reversal keeps every level twofold, so no band's spins are split.", "Coordinates of k are in the reciprocal axes of the conventional cell.", "The remaining notes are on the crystal's structure and ground state.", "The gap in r²SCAN+rVV10 is typically 20 to 30% too narrow, by our tests."], "values": {"r²SCAN_gap_without_the_coupling_eV": 3.18, "r²SCAN_gap_with_the_coupling_eV": 3.18, "valence_top_at": "near k = (0.17, 0, 0.25)", "conduction_bottom_at": "zone-boundary point k = (1, 0, 0)", "valence_spin_splitting_meV": 0, "valence_spin_splitting_coefficient_α_eV_Å": 0, "conduction_spin_splitting_meV": 0, "conduction_spin_splitting_coefficient_α_eV_Å": 0}, "structure": {"cell": {"a": 15.601, "b": 8.994, "c": 13.532, "beta": 112.8}, "sites": [["Ba", "4c", 0.25, 0.25, 0], ["Ba", "8f", 0.0798, 0.2405, 0.5003], ["Si", "4e", 0, 0.6681, 0.25], ["Si", "8f", 0.1236, 0.039, 0.2515], ["S", "4e", 0, 0.1526, 0.25], ["S", "8f", 0.0492, 0.4372, 0.8977], ["S", "8f", 0.1185, 0.2025, 0.7504], ["S", "8f", 0.1281, 0.0932, 0.1041], ["S", "8f", 0.226, 0.0935, 0.3983]], "relaxed_in": "r²SCAN+rVV10", "starting_structure": "a calculated one from the Alexandria database"}, "ground_state": {"method": "r²SCAN+rVV10", "program": "dft", "energy_above_hull_meV_per_atom": 60, "magnetic_order": "none"}, "notes_on_the_results": {"notes": ["Without the coupling, neither edge is a threefold level that lies clear of the other bands, so no split-off energy is given."]}, "run_times": {"this_property": ["r²SCAN single point (30 atoms, 15 k-points): 14 s on 4 vCPUs (AMD EPYC).", "r²SCAN single point (30 atoms, 60 k-points): 15 s on 16 vCPUs (AMD EPYC).", "r²SCAN single point with band energies, 3 runs (30 atoms, 15 k-points): from 14 s (bands at 15 k-points) to 27 s (bands at 51 k-points) on 16 vCPUs (AMD EPYC), summing to 63 s.", "r²SCAN+SOC single point with band energies (30 atoms, 15 k-points, with a search for the band edges over many further k-points): 85 s on 16 vCPUs (Intel Xeon).", "Together these used 44 vCPU-minutes."]}}